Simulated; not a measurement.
{"formula": "RaGa2I6", "space_group": "R3", "property": "one free layer's structure and bands, and the energy to peel it off the crystal", "method": {"name": "r²SCAN+rVV10, with HSE06 for the gap that is marked so", "program": "dft", "known_error": "In our tests its exfoliation energies lay within the wide scatter of measurements for three crystals and 35% under the one measurement for a fourth, the gaps of 11 monolayers were on average a fifth narrower than tunnelling spectra give on a substrate (which itself narrows them), and the ionisation energies of three dichalcogenides were within 0.15 eV of the usual values on a substrate, so that with the narrow gaps their affinities came out 0.4 to 0.6 eV too large, while wide-gap BN's ionisation energy was 1.5 eV too small. Those tests were all without HSE06."}, "notes": ["The layer's other figures leave out spin–orbit coupling.", "The shortest contact between the crystal's layers is I–I.", "The layer was relaxed with about 14 Å of vacuum between its images, keeping its symmetry, and wasn't tested for distortions or unstable vibrations. Its cell is converged to about 0.3% by its stress, with any steps made between relaxations in fixed cells.", "The space group and the ground state are the bulk crystal's, as are the sizes of the errors in the later notes, though their warnings about the method hold for the layer too.", "The remaining notes are on the crystal's structure and ground state.", "Nearly all the compounds of Ra from which the hull is built are copies of like elements' compounds, so a missing competing phase is likelier than usual.", "The gap of a halide in r²SCAN+rVV10 is typically 25 to 35% too narrow, by our tests.", "With spin–orbit coupling a gap in r²SCAN+rVV10 is usually too narrow, so it needn't be nearer the real one than the gap without."], "caution": "Some of these results are doubtful; see the notes after them.", "values": {"exfoliation_energy_meV_per_Å2": 9.9, "exfoliation_energy_meV_per_atom": 56, "layer_band_gap_eV": 3.15, "layer_gap_is_direct": true, "layer_valence_top_at": "K", "layer_conduction_bottom_at": "K", "layer_band_gap_hse06_eV": 3.69, "layer_band_gap_with_spin_orbit_eV": 3.05, "layer_ionisation_energy_eV": 6.56, "layer_electron_affinity_eV": 3.41, "layer_magnetic_order": "none", "layer_thickness_between_outermost_nuclei_Å": 4.4, "layer_strain_when_freed_percent": 0.0, "layer_spacing_in_the_crystal_Å": 7.83, "shortest_contact_between_layers_Å": 4.21}, "structure": {"free_layer": {"layer_group_in_its_standard_setting": "p312", "cell": {"a": 7.68, "b": 7.68, "gamma": 120.0}, "columns": ["element", "x", "y", "height_Å"], "atoms": [["Ra", 0.3333, 0.6667, 0.0], ["Ga", 0.6667, 0.3333, -1.208], ["Ga", 0.6667, 0.3333, 1.208], ["I", 0.3389, 0.3049, -2.202], ["I", 0.6951, 0.034, -2.202], ["I", 0.966, 0.6611, -2.202], ["I", 0.3389, 0.034, 2.202], ["I", 0.6951, 0.6611, 2.202], ["I", 0.966, 0.3049, 2.202]], "relaxed_in": "r²SCAN+rVV10"}, "bulk_crystal": {"cell": {"a": 7.68, "c": 23.49}, "sites": [["Ra", "3a", 0, 0, 0], ["Ga", "3a", 0, 0, 0.2793], ["Ga", "3a", 0, 0, 0.3821], ["I", "9b", 0.0003, 0.3719, 0.0904], ["I", "9b", 0.009, 0.6471, 0.9038]], "relaxed_in": "r²SCAN+rVV10", "starting_structure": "a guess, made by putting other elements into another crystal's structure, with its cell estimated from like compounds, by learned potentials and a fit to DFT's volumes"}}, "ground_state": {"method": "r²SCAN+rVV10", "program": "dft", "energy_above_hull_meV_per_atom": 13, "magnetic_order": "none"}, "notes_on_the_results": {"notes": ["Where the edges lie is less sure than the gap, since other valleys may come close.", "In HSE06, by the DFT code, at the same positions and without spin–orbit coupling, the layer's gap is 3.69 eV, direct or nearly so. The crystal's gap in HSE06 is 3.50 eV.", "In the DFT code's r²SCAN+rVV10, the layer's gap is 3.05 eV with spin–orbit coupling and 3.15 eV without."]}, "run_times": {"this_property": ["r²SCAN+rVV10 single point, 10 runs (9 atoms): from 63 s to 2.4 min (both of those: 36 k-points) on 4 vCPUs (Intel Xeon), summing to 17 min.", "r²SCAN+rVV10 relaxation in a fixed cell (9 atoms, 9 k-points, cell with vacuum, 6 steps): 6.8 min on 4 vCPUs (Intel Xeon).", "r²SCAN+rVV10 single point with band energies, 2 runs (9 atoms, 9 k-points, bands at 31 k-points, cell with vacuum): 57 to 63 s each on 16 vCPUs (Intel Xeon).", "r²SCAN+rVV10 single point with band energies, 2 runs (9 atoms, 9 k-points, bands at 8 k-points, cell with vacuum): 1.9 to 2.1 min each on 4 vCPUs (Intel Xeon).", "HSE06 single point with band energies, 2 runs (9 atoms): 37 s (25 k-points, bands at 5 k-points) and 53 s (9 k-points, bands at 2 k-points, cell with vacuum) on 32 vCPUs (Intel Xeon).", "r²SCAN+rVV10+SOC single point with band energies, 2 runs (9 atoms, 12 k-points, cell with vacuum): 2.3 min (bands at 8 k-points) and 21 min (with a search for the band edges over many further k-points) on 16 vCPUs (Intel Xeon).", "Together these used 9.3 vCPU-hours."]}}